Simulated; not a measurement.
{"formula": "K3SmGa3B12S12I", "space_group": "P6_322", "property": "relaxed structure and ground state", "method": {"name": "BLYP", "program": "our DFT code", "in_general": "The crystal is relaxed with density functional theory in our DFT code, a plane-wave PAW code, using BLYP, a GGA functional, with spin. DFT starts from a learned potential's guess (PET-MAD or PET-OMat) where that lies near the starting structure, and from the starting structure too where the guess goes far. A few collinear magnetic orders are tried wherever a moment survives, and the relaxation keeps the starting symmetry unless such an order lowers it. All this is at 0 K, for perfectly ordered crystals, without zero-point energy, spin–orbit coupling, a Hubbard U or long-range dispersion forces.", "caveats": ["Sm's empty 4f level may really lie below the conduction band, and narrow the gap.", "Holding 4f in the core can leave false steps in formation energy against La and Lu, which keep it in the valence. We haven't measured them in BLYP. A frozen 4f shell overstates the lanthanides' contraction. In our r²SCAN tests against measured cells, insulators' volumes were typically 2% too large with Pr or Nd and 1 to 2% too small with Dy to Tm, against 0.5% too large with Y, La or Lu.", "Spin–orbit coupling, which is left out, may narrow this gap. In our tests on 207 iodides, pooled over methods from PBE and r²SCAN to hybrids and G₀W₀, it took 0.2 eV off the gap in the median, and up to 0.5.", "Our PAW files hold the 4f electrons of Sm in the core, as those of a trivalent ion, so its 4f moments and levels are left out unless a method treats that shell by name."]}, "notes": ["Sm is calculated as trivalent, with its 4f electrons held in the core, so their moment and levels are left out. Its PAW file is pslibrary's, regenerated by Quantum ESPRESSO 7.5's atomic code with an added f projector that was set by agreement with VASP.", "Holding 4f in the core can leave false steps in formation energy against La and Lu, which keep it in the valence. We haven't measured them in BLYP. A frozen 4f shell overstates the lanthanides' contraction. In our r²SCAN tests against measured cells, insulators' volumes were typically 2% too large with Pr or Nd and 1 to 2% too small with Dy to Tm, against 0.5% too large with Y, La or Lu. Sm's empty 4f level may really lie below the conduction band, and narrow the gap."], "structure": {"cell": {"a": 13.235, "c": 9.544}, "sites": [["K", "6g", 0.7795, 0, 0], ["Sm", "2c", "1/3", "2/3", 0.25], ["Ga", "6g", 0.4586, 0, 0], ["B", "12i", 0.2066, 0.5382, 0.7839], ["B", "12i", 0.2536, 0.5904, 0.6088], ["S", "12i", 0.0706, 0.3967, 0.8216], ["S", "12i", 0.1618, 0.5109, 0.4497], ["I", "2b", 0, 0, 0.25]], "relaxed_in": "BLYP", "starting_structure": "a measured one from the Crystallography Open Database", "before_relaxation": {"space_group": "P6_322", "cell": {"a": 12.921, "c": 9.318}, "sites": [["K", "6g", 0.7851, 0, 0], ["Sm", "2c", "1/3", "2/3", 0.25], ["Ga", "6g", 0.4618, 0, 0], ["B", "12i", 0.2034, 0.5358, 0.7832], ["B", "12i", 0.2504, 0.5879, 0.6062], ["S", "12i", 0.0645, 0.393, 0.8205], ["S", "12i", 0.1592, 0.5067, 0.4459], ["I", "2b", 0, 0, 0.25]]}}, "values": {"volume_Å3_per_atom": 22.62, "density_g_per_cm3": 2.57, "formation_energy_eV_per_atom": -0.848, "band_gap_eV": 2.47, "least_direct_gap_eV": 2.47, "magnetic_order_without_4f_moments": "none"}, "measured": ["Measured at an unlisted temperature: a = 12.921 Å and c = 9.318 Å (Guo et al., Chemical Communications, 2009; COD 7104623). The relaxed volume is 7.5% larger. In the measured cell, the relaxed fractional coordinates put every atom within 0.08 Å of its measured place."], "notes_on_the_results": {"notes": ["Relaxed K₃SmGa₃B₁₂S₁₂I: space group P6_322, 64 atoms in the primitive cell, 22.62 Å³ per atom, 2.57 g/cm³", "Neighbours: K has 4 S (2 at 3.37 and 2 at 3.68 Å) and 2 I at 3.77 Å [2 more S at 4.11 Å]. Sm has 6 S at 2.89 Å [SmS₆ octahedron, angles 81 to 104°]. Ga has 4 S (2 at 2.28 and 2 at 2.42 Å) [GaS₄ tetrahedron, angles 103 to 118°]. B1 and B2 have 5 B at 1.77 to 1.84 Å and 1 S at 1.87 to 1.90 Å. S1 has 1 B at 1.87 Å, 1 Ga at 2.28 Å (B–S–Ga 98°) and 1 K at 3.68 Å. S2 has 1 B at 1.90 Å, 1 Ga at 2.42 Å (B–S–Ga 97°), 1 Sm at 2.89 Å and 1 K at 3.37 Å. I has 6 K at 3.77 Å.", "Formation energy: −0.848 eV per atom, from bcc K (space group Im-3m), rhombohedral Sm (space group R-3m), α-Ga (space group Cmce), α-rhombohedral B (space group R-3m), orthorhombic S₈ (space group Fddd) and solid I₂ (space group Cmce).", "Magnetism: no moments survive from a start with parallel spins. Sm's 4f moment is left out, since its 4f electrons are held in the core.", "Band gap (BLYP): 2.47 eV, direct, at Γ. Spin–orbit coupling, which is left out, may narrow this gap. In our tests on 207 iodides, pooled over methods from PBE and r²SCAN to hybrids and G₀W₀, it took 0.2 eV off the gap in the median, and up to 0.5."]}, "run_times": {"this_calculation": ["The learned potential PET-OMat, first guess at the structure, which DFT may not use (64 atoms): 14 s on 4 vCPUs (Intel Xeon).", "Our DFT code, BLYP single point, 2 runs (64 atoms): 24 s (36 k-points) and 56 s (12 k-points, spin-polarised) on 16 vCPUs (AMD EPYC).", "Our DFT code, BLYP relaxation (64 atoms, 12 k-points, 8 steps): 3.2 min on 16 vCPUs (AMD EPYC).", "Our DFT code, BLYP single point with band energies, 2 runs (64 atoms, 12 k-points): 39 s (bands at 9 k-points) and 1.7 min (bands at 28 k-points) on 16 vCPUs (AMD EPYC).", "Together these used 1.8 vCPU-hours."]}}